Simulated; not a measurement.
{"formula": "Sn", "space_group": "Fd-3m", "property": "barrier to an atom's migration", "of": {"atom": "Sn", "mechanism": "vacancy", "path": "the easiest"}, "method": {"name": "r²SCAN in a supercell, on paths from nudged elastic bands in the learned potential PET-MAD", "program": "The DFT code, with UPET 0.3.1 and ASE 3.30 for the paths", "known_error": "For vacancies in eight pure metals in our tests, plain r²SCAN missed measured barriers by 0.12 eV on average."}, "notes": ["The barrier is the least energy, above the lowest form of one isolated vacancy, at which the hops that were found join into an endless path. The energy to make the vacancy, its binding to other defects, and zero-point motion are left out.", "The supercell has 54 atoms and repeats every 13.9 Å, with the crystal's lattice held. The vacancy is neutral, since the crystal comes out as a metal. If the real one has a gap, its vacancy may be charged, and have another barrier.", "The search follows a limited number of forms and hops, and can miss a lower path.", "Fixed settings of the search for hops, unless a run says otherwise: BFGS relaxes the defect's forms to 0.015 eV/Å or for 150 steps, whichever comes first. A band starts with 5 to 9 images between its ends, and has springs of 1 eV/Å² and the improved tangent. FIRE moves it to 0.3 eV/Å or for 25 steps, and then, with its top image climbing and looser limits for the others, to 0.04 eV/Å or for 80 steps. A band that passes a resting place is split there. A top image that hasn't settled is then moved on its own, by BFGS. A hop is given up if its ends relax to other places, if over 0.12 eV/Å is left on its top image, or if an atom jumps over 2.2 Å between images. In a larger cell BFGS relaxes each form and saddle to 0.01 eV/Å or for 110 steps, with a saddle kept from moving along its band. Any band still running 120 minutes into the search is stopped, and so is any relaxation at 180 minutes.", "Fixed settings of DFT's correction of a hop: it takes up to 10 quasi-Newton steps, which start from the potential's force constants and move no atom over 0.2 Å. They end once the next is predicted to change the energy by under 0.02 eV, or 0.06 after the last that is allowed, and that change is added. A saddle whose first forces reach 0.15 eV/Å (rms) is also tested by a step off it.", "The values leave out spin–orbit coupling."], "caution": "Some of these results are doubtful; see the notes after them.", "values": {"barrier_eV": 0.09, "path_crosses_the_crystal": "in all three directions", "hops_calculated_in_DFT": [{"between": "two Sn sites", "length_Å": 2.84, "direction": "along ⟨111⟩", "saddle_above_the_lowest_form_eV": 0.09}], "neighbours_of_the_moving_atom": {"at_the_limiting_saddle": "6 Sn at 3.21 Å", "nearest_other_atom_there": "Sn at 4.82 Å", "nearest_Sn_there_had_they_not_moved": "3.58 Å", "nearest_Sn_when_it_is_on_its_lattice_site": "4 at 2.84 Å"}, "by_the_learned_potential_alone": {"barrier_without_size_correction_eV": 0.18, "energies_along_the_limiting_hop_without_size_correction_eV": [0.0, 0.05, 0.13, 0.18, 0.13, 0.05, 0.0], "limiting_hop_bows_by_Å": 0.0}}, "structure": {"origin_choice": 2, "cell": {"a": 6.566}, "sites": [["Sn", "8a", 0.125, 0.125, 0.125]], "relaxed_in": "r²SCAN", "starting_structure": "a measured one from the Crystallography Open Database"}, "ground_state": {"method": "r²SCAN", "program": "dft", "energy_above_hull_meV_per_atom": 0, "magnetic_order": "none"}, "notes_on_the_results": {"notes": ["The potential's own values and the neighbours at the saddle come from structures that the learned potential PET-MAD relaxed and DFT didn't. The potential was trained on r²SCAN.", "For the vacancy and the saddle, DFT's energy is that of a structure which the potential relaxed and DFT didn't, since DFT's forces on it were already small.", "The barrier isn't corrected for the strain between the defect and its periodic copies, which is often worth 0.1 eV. The potential's correction, from a cell of 324 atoms (24.1 Å), wasn't applied, since it would cancel over half of the barrier: it is −0.09 eV, on structures that the potential relaxed and DFT didn't.", "On the potential's vacancy and saddle, r²SCAN found forces of 0.06 eV/Å (rms), so small that the energy to be gained by relaxing was only estimated.", "The saddle that limits the potential's easiest path in the larger cell lies there at 0.09 eV, against 0.18 eV in the supercell, so the cell's size may matter more than usual.", "In the supercell the potential has 0.18 eV for the saddle that limits its own easiest path, and on the same structures, with no atom moved, a second potential, PET-OMat, has 0.14 eV.", "The remaining notes are on the crystal's structure and ground state.", "The ground state's bands, in r²SCAN, touch or overlap only slightly, and that functional can close a real gap."]}, "run_times": {"this_property": ["The learned potential PET-MAD, relaxations and nudged elastic bands for a vacancy's hops (53 atoms, at least 1 path, minima and saddles relaxed again with 323 atoms): 41 s on 16 vCPUs (AMD EPYC).", "The learned potential PET-MAD, finite-difference Hessian to precondition DFT's steps, 2 runs (53 atoms): 47 s each on 4 vCPUs (AMD EPYC).", "r²SCAN single point, 2 runs (53 atoms, 3×3×3 k-mesh): 39 s to 4.4 min each on 16 vCPUs.", "Together these used 99 vCPU-minutes."]}}